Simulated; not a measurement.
{"formula": "Ca2GaGeN", "space_group": "P2_1/m", "property": "spin–orbit splittings at the band edges", "method": {"name": "r²SCAN with spin–orbit coupling", "program": "dft", "known_error": "In our tests on 11 semiconductors with no atom heavier than tellurium, r²SCAN's split-off energies were typically 5% under the measured ones (in Carrier and Wei, arXiv:cond-mat/0403409), while its gaps are usually too narrow, and its spin splittings have had only one test against measurement (Sakano et al., arXiv:1205.3005)."}, "notes": ["The bands, and so the gap, were made self-consistent with spin–orbit coupling, with no atom moved.", "The crystal has an inversion, which with time reversal keeps every level twofold, so no band's spins are split.", "Coordinates of k are in the reciprocal axes of the conventional cell."], "caution": "The crystal's structure or ground state is in some doubt; see the notes after the results.", "structure": {"cell": {"a": 6.644, "b": 3.91, "c": 8.175, "beta": 108.13}, "sites": [["Ca", "2e", 0.1799, 0.25, 0.3725], ["Ca", "2e", 0.1942, 0.25, 0.9673], ["Ga", "2e", 0.5327, 0.25, 0.7516], ["Ge", "2e", 0.6879, 0.25, 0.3017], ["N", "2e", 0.8307, 0.25, 0.8303]], "relaxed_in": "r²SCAN", "starting_structure": "a calculated one, made by putting other elements into a structure from the Materials Project or the Crystallography Open Database and relaxing it with the learned potential PET-OMat"}, "values": {"r²SCAN_gap_without_the_coupling_eV": 0.11, "r²SCAN_gap_with_the_coupling_eV": 0.11, "valence_top_at": "Γ", "conduction_bottom_at": "near k = (0.37, 0.49, −0.35)", "valence_spin_splitting_meV": 0, "valence_spin_splitting_coefficient_α_eV_Å": 0, "conduction_spin_splitting_meV": 0, "conduction_spin_splitting_coefficient_α_eV_Å": 0}, "ground_state": {"method": "r²SCAN", "program": "dft", "energy_above_hull_meV_per_atom": 0, "magnetic_order": "none"}, "notes_on_the_results": {"notes": ["Without the coupling, neither edge is a threefold level that lies clear of the other bands, so no split-off energy is given.", "The remaining notes are on the crystal's structure and ground state.", "In r²SCAN, a gap as narrow as this crystal's is often half the real one, or less."]}, "run_times": {"this_property": ["r²SCAN+SOC single point with band energies (10 atoms, 72 k-points, with a search for the band edges over many further k-points): 13 s on 16 vCPUs (AMD EPYC)."]}}